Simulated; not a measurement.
{"material": "I4₁/a CaZnF₄(001) on Pnma GeSe(001)", "family": "junctions of semiconductors and insulators", "design": {"substrate": "GeSe", "film": "CaZnF4", "fit": 1}, "method": "One abrupt interface between two stoichiometric slabs in vacuum, at 0 K, with the film strained to the substrate. Indices are on the axes of each space group's standard setting. Each crystal was relaxed beforehand in r²SCAN+rVV10 in VASP. The learned potential PET-MAD ranked its faces and endings, and with D3 chose the arrangement, and but for magnetic metals and some other magnets set the film's thinning and inner displacements and each slab's far face, which DFT holds as they are. r²SCAN+rVV10 in our DFT code (PAW, 480 eV, dipole correction) relaxed up to 6 Å on each side of the interface, and the same atoms of each slab alone, for up to three pairs of endings. The values are those of the pair with the highest work of separation less the cost of its two cuts, which is the potential's less what the bare slabs gain in DFT. Band edges are those of the unstrained bulk crystals in HSE06, plus any spin–orbit shift from r²SCAN in VASP, lined up by the atoms' potentials in each slab's middle, and followed to the interface along any field there.", "check_against_measurements": {"summary": "The valence offsets were compared with published measurements on 103 pairs, whatever face was measured, and the conduction offsets on 40, many of them derived from measured gaps. They were 0.91 and 0.93 eV off (root mean square). Half of the valence offsets were within 0.38 eV, but 19 missed by over 1 eV, and the worst by 3.9 eV. Sorted afterwards, those with a face that is said to be made neutral by a partly filled plane, or with a warning of a field, did no better than predicting no change, and those with a gap of over 6 eV were about 1.2 eV off. The work and the dipole are unchecked. About a fifth of the library was added after this comparison: most of its magnets, ordered alloys and semimetals, every crystal of over 24 atoms, and those with Pr, Nd or a noble gas.", "properties": {"valence offset": {"bar": "missed, with a mean error in a change of 0.92 eV, against a bar of 0.35 and 1.76 for predicting no change", "least_change_taken_as_resolved": "0.95 eV"}, "conduction offset": {"bar": "missed, with a mean error in a change of 0.70 eV, against a bar of 0.35 and 1.42 for predicting no change", "least_change_taken_as_resolved": "0.95 eV"}}}, "known_limit": "Our DFT code often warns that a k-mesh, which is shifted off Γ, lacks the crystal's symmetry. For 107 bulk crystals with that warning, the HSE06 gaps were within 0.1 eV of VASP's. Its effect on the slabs is untested.", "warnings": ["Nothing tests how far the two crystals would react in time, or whether this interface could be grown. Other faces, endings or oxygen contents can give very different values."], "caution": "Some of these results are doubtful; see the notes after them.", "substrate": {"formula": "GeSe", "space_group": "Pnma", "lattice_lengths_A": [10.904, 3.785, 4.571], "face": "(001)", "cells_in_the_ending": 1, "outer_planes_before_relaxing": "Ge, Se₂ at 1.8 Å, Ge at 2.3 Å", "on_the_relaxed_bare_face": "each element's outermost atom lies at a depth of 0.0 Å for Ge and 1.3 Å for Se", "hse06_gap_eV": 1.33, "r2scan_rvv10_gap_without_spin_orbit_coupling_eV": 1.04, "spin_orbit_coupling_included": true, "bare_ionisation_energy_eV": 4.86, "bare_electron_affinity_eV": 3.53}, "film": {"formula": "CaZnF4", "space_group": "I4_1/a", "lattice_lengths_A": [5.239, 5.239, 10.921], "face": "(001)", "cells_in_the_ending": 1, "outer_planes_before_relaxing": "F₂, CaZn at 1.0 Å, F₂ at 2.0 Å, F₂ at 2.7 Å", "on_the_relaxed_bare_face": "each element's outermost atom lies at a depth of 0.0 Å for F, 0.9 Å for Zn and 1.0 Å for Ca", "note": "The lattice lengths are the unstrained crystal's, and the bare levels the strained film's.", "hse06_gap_eV": 7.82, "r2scan_rvv10_gap_without_spin_orbit_coupling_eV": 6.02, "spin_orbit_coupling_included": true, "bare_ionisation_energy_eV": 10.5, "bare_electron_affinity_eV": 2.68}, "fit": "3 cells of CaZnF₄(001) on 2 of GeSe(001), with [110] along [010], in 82.6 Å² and 206 atoms; the film is strained by +2.2% and −1.9% in the plane and +0.0% along its normal", "values": {"valence_offset_eV": -5.52, "conduction_offset_eV": 0.97, "work_of_separation_J_per_m2": 0.28, "shortest_distance_across_A": 2.76, "interface_dipole_eV": 0.12, "alignment": "straddling (type I), with the lower conduction edge in GeSe and the higher valence edge in GeSe"}, "standard_errors": {}, "definitions": {"valence_offset_eV": "The film's valence edge less the substrate's.", "conduction_offset_eV": "The film's conduction edge less the substrate's.", "work_of_separation_J_per_m2": "The energy to part the interface into two relaxed slabs, with the film still strained.", "shortest_distance_across_A": "The shortest distance between an atom of the substrate and one of the film.", "interface_dipole_eV": "How far joining raises the film's levels against the substrate's, from where a common vacuum level puts them."}, "search": ["the learned potential PET-MAD, with D3's dispersion, relaxed 32 placings, and has a work of separation of 0.34 J/m² for this one", "GeSe ends, before relaxing and in one cell of its face, in Ge, Se₂ at 1.8 Å, Ge at 2.3 Å", "CaZnF₄ ends, before relaxing and in one cell of its face, in F₂, CaZn at 1.0 Å, F₂ at 2.0 Å, F₂ at 2.7 Å"], "other_endings": [], "bonding": "shortest distance across 2.76 Å (F–Ge, the film's atom first); contacts within 1.17 times their covalent radii and 0.7 Å of both atoms' shortest: Ca–Ge 2.4 per nm² at 3.29–3.31 Å", "structure": {"cell_A": [[-7.571, 0.0, 0.0], [-3.785, -10.904, 0.0], [0.0, 0.0, 56.0]], "symbols": "Ge Se Se Ge Ge Se Se Ge Ge Se Se Ge Ge Se Se Ge Ge Se Se Ge Ge Se Se Ge Ge Se Se Ge Ge Se Se Ge Ge Se Se Ge Ge Se Se Ge Ge Se Se Ge Ge Se Se Ge Ge Se Se Ge Ge Se Se Ge Ge Se Se Ge Ge Se Se Ge Ge Se Se Ge Ge Se Se Ge Ge Se Se Ge Ge Se Se Ge F F Ca Zn F F F F Ca Zn F F F F Ca Zn F F F F Ca Zn F F F F Ca Zn F F F F Ca Zn F F F F Ca Zn F F F F Ca Zn F F F F Ca Zn F F F F Ca Zn F F F F Ca Zn F F F F Ca Zn F F F F Ca Zn F F F F Ca Zn F F F F Ca Zn F F F F Ca Zn F F F F Ca Zn F F F F Ca Zn F F F F Ca Zn F F F F Ca Zn F F F F Ca Zn F F", "substrate_atoms": 80, "positions_from_the_learned_potential_A": [[-4.73, -10.39, 6.53], [-6.62, -9.37, 7.89], [-4.73, -1.71, 7.81], [-6.63, -6.8, 8.35], [-6.63, -1.33, 9.49], [-4.73, -7.1, 10.02], [-6.62, -3.82, 10.1], [-4.73, -9.61, 10.68], [-4.73, -4.09, 11.8], [-6.62, -9.29, 12.36], [-4.73, -1.61, 12.46], [-6.62, -6.8, 12.94], [-6.62, -1.34, 14.17], [-4.73, -7.06, 14.65], [-6.62, -3.84, 14.75], [-4.73, -9.56, 15.23], [-4.73, -4.11, 16.45], [-6.62, -9.29, 16.93], [-4.73, -1.61, 17.04], [-6.62, -6.8, 17.52], [-6.62, -1.34, 18.74], [-4.73, -7.06, 19.22], [-6.62, -3.84, 19.32], [-4.73, -9.56, 19.8], [-4.73, -4.11, 21.02], [-6.62, -9.29, 21.5], [-4.73, -1.61, 21.61], [-6.62, -6.8, 22.09], [-6.62, -1.34, 23.31], [-4.73, -7.06, 23.79], [-6.63, -3.83, 23.82], [-4.73, -9.55, 24.48], [-4.73, -4.13, 25.53], [-6.62, -9.3, 26.18], [-4.74, -1.62, 26.18], [-6.62, -6.79, 26.77], [-6.63, -1.41, 27.88], [-4.74, -7.14, 28.48], [-6.62, -3.96, 28.16], [-4.73, -4.85, 29.56], [-8.52, -10.39, 6.53], [-10.41, -9.37, 7.89], [-0.95, -1.71, 7.81], [-2.84, -6.8, 8.35], [-2.84, -1.33, 9.49], [-8.52, -7.1, 10.02], [-2.84, -3.82, 10.1], [-8.52, -9.61, 10.68], [-8.52, -4.09, 11.8], [-10.41, -9.29, 12.36], [-0.95, -1.61, 12.46], [-2.84, -6.8, 12.94], [-2.84, -1.34, 14.17], [-8.52, -7.06, 14.65], [-2.84, -3.84, 14.75], [-8.52, -9.56, 15.23], [-8.52, -4.11, 16.45], [-10.41, -9.29, 16.93], [-0.95, -1.61, 17.04], [-2.84, -6.8, 17.52], [-2.84, -1.34, 18.74], [-8.52, -7.06, 19.22], [-2.84, -3.84, 19.32], [-8.52, -9.56, 19.8], [-8.52, -4.11, 21.02], [-10.41, -9.29, 21.5], [-0.95, -1.61, 21.61], [-2.84, -6.8, 22.09], [-2.84, -1.34, 23.31], [-8.52, -7.06, 23.79], [-2.84, -3.83, 23.84], [-8.51, -9.55, 24.48], [-8.51, -4.14, 25.53], [-10.41, -9.31, 26.18], [-0.94, -1.62, 26.18], [-2.84, -6.82, 26.78], [-2.85, -1.42, 27.89], [-8.5, -7.13, 28.48], [-2.85, -3.96, 28.09], [-8.52, -4.85, 29.56], [-4.9, -0.85, 49.47], [-0.81, -0.55, 49.47], [-2.85, -0.7, 48.47], [-6.64, -0.7, 48.73], [-2.51, -2.76, 47.64], [-6.98, -9.54, 47.64], [-1.33, -0.45, 46.72], [-4.37, -0.95, 46.72], [-0.96, -2.52, 45.84], [-4.75, -9.79, 45.67], [-6.45, -9.52, 44.8], [-3.04, -2.78, 44.8], [-1.18, -0.95, 44.06], [-4.53, -0.45, 44.06], [-6.64, -0.7, 43.04], [-2.85, -0.7, 43.13], [-6.33, -10.03, 42.06], [-3.16, -2.27, 42.06], [-5.06, -0.46, 41.32], [-0.65, -0.94, 41.32], [-4.75, -9.79, 40.34], [-0.96, -2.52, 40.25], [-2.64, -2.26, 39.32], [-6.85, -10.04, 39.32], [-4.96, -0.95, 38.6], [-0.75, -0.45, 38.6], [-2.85, -0.7, 37.58], [-6.64, -0.7, 37.67], [-2.54, -2.76, 36.6], [-6.95, -9.54, 36.6], [-1.29, -0.47, 35.81], [-4.41, -0.92, 35.81], [-0.96, -2.51, 34.89], [-4.75, -9.79, 34.8], [-6.43, -9.53, 33.88], [-3.06, -2.75, 33.9], [-1.15, -0.95, 33.02], [-4.55, -0.44, 33.01], [-6.64, -0.69, 32.18], [-2.85, -0.69, 32.1], [-6.49, -9.96, 31.13], [-3.0, -2.33, 31.15], [-8.69, -4.48, 49.47], [-4.59, -4.18, 49.47], [-6.64, -4.33, 48.47], [-2.85, -4.33, 48.73], [-6.3, -6.39, 47.64], [-6.98, -2.27, 47.64], [-5.12, -4.08, 46.72], [-8.15, -4.59, 46.72], [-4.75, -6.15, 45.84], [-4.75, -2.52, 45.67], [-6.45, -2.25, 44.8], [-6.83, -6.42, 44.8], [-4.96, -4.58, 44.06], [-8.32, -4.09, 44.06], [-2.85, -4.34, 43.04], [-6.64, -4.34, 43.13], [-6.33, -2.76, 42.06], [-6.95, -5.91, 42.06], [-8.84, -4.09, 41.32], [-4.44, -4.58, 41.32], [-4.75, -2.52, 40.34], [-4.75, -6.15, 40.25], [-6.43, -5.9, 39.32], [-6.85, -2.77, 39.32], [-8.75, -4.58, 38.6], [-4.53, -4.09, 38.6], [-6.64, -4.34, 37.58], [-2.85, -4.34, 37.67], [-6.33, -6.4, 36.6], [-6.95, -2.27, 36.6], [-5.08, -4.12, 35.82], [-8.19, -4.56, 35.81], [-4.75, -6.16, 34.88], [-4.75, -2.52, 34.82], [-6.43, -2.28, 33.88], [-6.85, -6.43, 33.87], [-4.95, -4.56, 33.09], [-8.33, -4.1, 33.07], [-2.86, -4.31, 32.22], [-6.63, -4.29, 32.19], [-6.53, -2.67, 31.16], [-6.69, -5.96, 31.16], [-4.9, -8.12, 49.47], [-8.38, -7.82, 49.47], [-2.85, -7.97, 48.47], [-6.64, -7.97, 48.73], [-10.08, -10.03, 47.64], [-3.19, -5.91, 47.64], [-8.9, -7.72, 46.72], [-4.37, -8.22, 46.72], [-8.53, -9.79, 45.84], [-8.53, -6.15, 45.67], [-2.66, -5.88, 44.8], [-10.61, -10.05, 44.8], [-8.75, -8.22, 44.06], [-4.53, -7.72, 44.06], [-6.64, -7.97, 43.04], [-2.85, -7.97, 43.13], [-2.54, -6.4, 42.06], [-10.73, -9.54, 42.06], [-5.06, -7.73, 41.32], [-8.22, -8.21, 41.32], [-8.53, -6.15, 40.34], [-8.53, -9.79, 40.25], [-10.21, -9.53, 39.32], [-3.07, -6.4, 39.32], [-4.96, -8.22, 38.6], [-8.32, -7.72, 38.6], [-2.85, -7.97, 37.58], [-6.64, -7.97, 37.67], [-10.12, -10.03, 36.6], [-3.16, -5.91, 36.6], [-8.87, -7.75, 35.8], [-4.41, -8.2, 35.81], [-8.53, -9.78, 34.87], [-8.53, -6.15, 34.8], [-2.65, -5.89, 33.9], [-10.64, -10.03, 33.87], [-8.73, -8.23, 32.97], [-4.54, -7.72, 32.99], [-6.63, -8.0, 32.16], [-2.87, -8.04, 32.06], [-2.75, -6.34, 31.16], [-10.56, -9.66, 31.1]], "relaxed_positions_A": [[-4.73, -10.39, 6.53], [-6.62, -9.37, 7.89], [-4.73, -1.71, 7.81], [-6.63, -6.8, 8.35], [-6.63, -1.33, 9.49], [-4.73, -7.1, 10.02], [-6.62, -3.82, 10.1], [-4.73, -9.61, 10.68], [-4.73, -4.09, 11.8], [-6.62, -9.29, 12.36], [-4.73, -1.61, 12.46], [-6.62, -6.8, 12.94], [-6.62, -1.34, 14.17], [-4.73, -7.06, 14.65], [-6.62, -3.84, 14.75], [-4.73, -9.56, 15.23], [-4.73, -4.11, 16.45], [-6.62, -9.29, 16.93], [-4.73, -1.61, 17.04], [-6.62, -6.8, 17.52], [-6.62, -1.34, 18.74], [-4.73, -7.06, 19.22], [-6.62, -3.84, 19.32], [-4.73, -9.56, 19.8], [-4.73, -4.11, 21.02], [-6.62, -9.29, 21.5], [-4.73, -1.61, 21.61], [-6.62, -6.8, 22.09], [-6.62, -1.34, 23.31], [-4.73, -7.06, 23.79], [-6.62, -3.83, 23.86], [-4.73, -9.54, 24.5], [-4.73, -4.15, 25.55], [-6.63, -9.27, 26.21], [-4.73, -1.59, 26.19], [-6.62, -6.78, 26.78], [-6.62, -1.39, 27.89], [-4.74, -7.13, 28.52], [-6.62, -3.96, 28.11], [-4.72, -4.82, 29.54], [-8.52, -10.39, 6.53], [-10.41, -9.37, 7.89], [-0.95, -1.71, 7.81], [-2.84, -6.8, 8.35], [-2.84, -1.33, 9.49], [-8.52, -7.1, 10.02], [-2.84, -3.82, 10.1], [-8.52, -9.61, 10.68], [-8.52, -4.09, 11.8], [-10.41, -9.29, 12.36], [-0.95, -1.61, 12.46], [-2.84, -6.8, 12.94], [-2.84, -1.34, 14.17], [-8.52, -7.06, 14.65], [-2.84, -3.84, 14.75], [-8.52, -9.56, 15.23], [-8.52, -4.11, 16.45], [-10.41, -9.29, 16.93], [-0.95, -1.61, 17.04], [-2.84, -6.8, 17.52], [-2.84, -1.34, 18.74], [-8.52, -7.06, 19.22], [-2.84, -3.84, 19.32], [-8.52, -9.56, 19.8], [-8.52, -4.11, 21.02], [-10.41, -9.29, 21.5], [-0.95, -1.61, 21.61], [-2.84, -6.8, 22.09], [-2.84, -1.34, 23.31], [-8.52, -7.06, 23.79], [-2.84, -3.83, 23.87], [-8.52, -9.54, 24.5], [-8.51, -4.15, 25.55], [-10.41, -9.27, 26.22], [-0.94, -1.59, 26.19], [-2.84, -6.8, 26.8], [-2.84, -1.39, 27.9], [-8.5, -7.11, 28.52], [-2.84, -3.95, 28.06], [-8.52, -4.81, 29.54], [-4.9, -0.86, 49.45], [-0.81, -0.56, 49.44], [-2.86, -0.71, 48.45], [-6.64, -0.71, 48.71], [-2.52, -2.77, 47.62], [-6.98, -9.55, 47.62], [-1.34, -0.46, 46.7], [-4.37, -0.96, 46.7], [-0.96, -2.53, 45.82], [-4.75, -9.8, 45.65], [-6.45, -9.53, 44.78], [-3.04, -2.79, 44.78], [-1.18, -0.96, 44.04], [-4.54, -0.46, 44.04], [-6.64, -0.71, 43.02], [-2.86, -0.71, 43.11], [-6.33, -10.04, 42.04], [-3.16, -2.28, 42.04], [-5.06, -0.47, 41.3], [-0.65, -0.95, 41.3], [-4.75, -9.8, 40.32], [-0.96, -2.53, 40.23], [-2.64, -2.27, 39.3], [-6.85, -10.05, 39.3], [-4.96, -0.96, 38.58], [-0.75, -0.46, 38.58], [-2.86, -0.71, 37.56], [-6.64, -0.71, 37.65], [-2.55, -2.77, 36.58], [-6.95, -9.55, 36.58], [-1.28, -0.48, 35.82], [-4.42, -0.94, 35.8], [-0.96, -2.52, 34.86], [-4.75, -9.8, 34.78], [-6.44, -9.55, 33.88], [-3.05, -2.76, 33.9], [-1.16, -0.94, 33.04], [-4.55, -0.45, 33.01], [-6.65, -0.68, 32.17], [-2.85, -0.71, 32.1], [-6.49, -9.99, 31.14], [-2.98, -2.35, 31.17], [-8.69, -4.49, 49.45], [-4.59, -4.19, 49.44], [-6.64, -4.34, 48.45], [-2.86, -4.34, 48.71], [-6.3, -6.4, 47.62], [-6.98, -2.28, 47.62], [-5.12, -4.09, 46.7], [-8.16, -4.6, 46.7], [-4.75, -6.16, 45.82], [-4.75, -2.53, 45.65], [-6.45, -2.26, 44.78], [-6.83, -6.43, 44.78], [-4.96, -4.59, 44.04], [-8.32, -4.1, 44.04], [-2.86, -4.35, 43.02], [-6.64, -4.35, 43.11], [-6.33, -2.77, 42.04], [-6.95, -5.92, 42.04], [-8.84, -4.1, 41.3], [-4.44, -4.59, 41.3], [-4.75, -2.53, 40.32], [-4.75, -6.16, 40.23], [-6.43, -5.91, 39.3], [-6.85, -2.78, 39.3], [-8.75, -4.59, 38.58], [-4.54, -4.1, 38.58], [-6.64, -4.35, 37.56], [-2.86, -4.35, 37.65], [-6.33, -6.41, 36.58], [-6.95, -2.28, 36.58], [-5.07, -4.12, 35.83], [-8.2, -4.58, 35.82], [-4.75, -6.17, 34.85], [-4.75, -2.54, 34.79], [-6.44, -2.22, 33.91], [-6.84, -6.48, 33.89], [-4.97, -4.53, 33.11], [-8.31, -4.13, 33.09], [-2.86, -4.33, 32.21], [-6.63, -4.32, 32.11], [-6.55, -2.65, 31.19], [-6.68, -6.02, 31.2], [-4.9, -8.13, 49.45], [-8.38, -7.83, 49.44], [-2.86, -7.98, 48.45], [-6.64, -7.98, 48.71], [-10.09, -10.04, 47.62], [-3.19, -5.92, 47.62], [-8.91, -7.73, 46.7], [-4.37, -8.23, 46.7], [-8.53, -9.8, 45.82], [-8.53, -6.16, 45.65], [-2.67, -5.89, 44.78], [-10.62, -10.06, 44.78], [-8.75, -8.23, 44.04], [-4.54, -7.73, 44.04], [-6.64, -7.98, 43.02], [-2.86, -7.98, 43.11], [-2.55, -6.41, 42.04], [-10.74, -9.55, 42.04], [-5.06, -7.74, 41.3], [-8.22, -8.22, 41.3], [-8.53, -6.16, 40.32], [-8.53, -9.8, 40.23], [-10.21, -9.54, 39.3], [-3.07, -6.41, 39.3], [-4.96, -8.23, 38.58], [-8.32, -7.73, 38.58], [-2.86, -7.98, 37.56], [-6.64, -7.98, 37.65], [-10.12, -10.04, 36.58], [-3.16, -5.92, 36.58], [-8.87, -7.75, 35.8], [-4.43, -8.21, 35.82], [-8.53, -9.79, 34.84], [-8.53, -6.15, 34.77], [-2.66, -5.88, 33.91], [-10.63, -10.04, 33.88], [-8.73, -8.24, 32.98], [-4.55, -7.76, 33.02], [-6.63, -8.03, 32.13], [-2.87, -8.03, 32.05], [-2.75, -6.34, 31.2], [-10.57, -9.66, 31.12]], "largest_force_eV_per_A": 0.051}, "notes_on_the_results": {"warnings": ["The calculated cell of GeSe differs in shape from its measured one by over 5%, so the fit and the strains may not be the real crystal's."]}, "run_times": ["structure search with the learned potential PET-MAD and D3 (206 atoms): 340 s on 16 vCPUs (Intel Xeon).", "r²SCAN+rVV10 potentials and edges of a bulk crystal in our DFT code, 2 runs (8 to 12 atoms): 7 to 9 s each on 16 vCPUs (AMD EPYC).", "HSE06 band edges of a bulk crystal in our DFT code, 2 runs (8 to 12 atoms): 10 to 11 s each on 16 vCPUs (AMD EPYC).", "r²SCAN+rVV10 relaxation of a slab in our DFT code, 3 runs (80 to 206 atoms): 134 to 1,366 s each on 16 vCPUs (Intel Xeon).", "r²SCAN+rVV10 single point of a slab in our DFT code, 3 runs (80 to 206 atoms): 116 to 298 s each on 16 vCPUs (Intel Xeon)."]}